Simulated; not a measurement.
{"formula": "Cu2AuSnSe4", "space_group": "I-42m", "property": "Mössbauer parameters", "of": {"nucleus": "197Au"}, "method": {"name": "r²SCAN", "program": "dft", "known_error": "Those of linear gold(I) were 11 to 38% too small, and those of square-planar gold(III) up to 1.9 mm/s off, most of all where the measured one is near zero."}, "notes": ["Spin–orbit coupling is left out, which can move the gradients at and beside Au and Sn. In our tests it moved some heavy elements' by next to nothing, and Bi's in Bi₂Se₃ by over half."], "structure": {"cell": {"a": 5.764, "c": 11.415}, "sites": [["Cu", "4d", 0, 0.5, 0.25], ["Au", "2a", 0, 0, 0], ["Sn", "2b", 0, 0, 0.5], ["Se", "8i", 0.2489, 0.2489, 0.1388]], "relaxed_in": "r²SCAN", "starting_structure": "a calculated one from the Alexandria database"}, "values": {"sites": {"Au": {"isomer_shift_mm_per_s": null, "quadrupole_splitting_mm_per_s": 0.19, "Vzz_1e21_V_per_m2": 1.82, "asymmetry": 0, "Vzz_axis": "along c"}}}, "ground_state": {"method": "r²SCAN", "program": "dft", "energy_above_hull_meV_per_atom": 55, "magnetic_order": "none"}, "notes_on_the_results": {"notes": ["The parameters are for atoms at rest. Velocities are for the γ ray of 77.3 keV. The splitting has the sign of eQVzz, for the ground level's tabulated quadrupole moment Q of +547 mb (Stone, IAEA, INDC(NDS)-0833, 2021).", "At Au the isomer shift comes out as −1.25 mm/s.", "By Löwdin's projections in the DFT code, Au's d orbitals hold 9.73 electrons, and dxy + dx²−y² − (dxz + dyz)/2 − dz² is +0.04, with z along the axis of Vzz. These counts move charge from anions to cations, so they compare only between sites with like neighbours, and to about 0.03 electron. A positive imbalance makes Vzz more positive, but uneven p orbitals, which aren't counted, often outweigh it.", "The isomer shift is against a source in Pt, from the density at the nucleus by a straight line that is fitted to the measured shifts of 12 sites. It misses those by nearly a fifth of their range, so the shift isn't given as a value."]}, "run_times": {"this_property": ["r²SCAN single point with electric field gradients (8 atoms, 2,000 k-points): 80 s on 4 vCPUs (Intel Xeon).", "r²SCAN single point with electric field gradients on a coarser k-mesh as a check (8 atoms, 972 k-points): 46 s on 4 vCPUs (Intel Xeon).", "r²SCAN single point (8 atoms, 432 k-points): 31 s on 4 vCPUs (AMD EPYC).", "Together these used 10 vCPU-minutes."]}}